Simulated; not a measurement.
{"title": "Diffusion of Cu through RuTi, by Ru vacancies", "series": ["Cu in intermetallic compounds, on a host atom's site", "Guests in RuTi, on the Ru site"], "method": "Plane-wave PAW DFT in our DFT code, in a neutral periodic cell of the ideal crystal, of fixed size, at 0 K, with no zero-point energy or spin–orbit coupling. The learned potential PET-OMat-S 1.0 proposed starting structures, and gives none of the values. r²SCAN relaxed them with quicker settings: a 2×2×2 k-mesh, a smearing of 0.2 eV, coarser grids, larger cores for a host's late metals, and plane waves that fade out around 390 eV. r²SCAN's energies are single points at those structures, on a 5×5×5 mesh (interpolated from a coarser one) with that cutoff at 450 eV and a search for lower electronic and magnetic states, and are extrapolated from a smearing of 0.1 eV to none. PBEsol, RPBE and optB86b-vdW gave single points on the coarse mesh, with spin only where r²SCAN has moments and with those structures stretched to each one's own lattice, and take r²SCAN's correction for the mesh.", "search": "The potential found 7 forms and tried 28 paths between them. r²SCAN then made 7 relaxations, screened the saddles that could matter by single points, and made 3 climbing-image elastic bands, from bent starts. No saddle's vibrations were calculated. The search allows one vacancy, within 5.6 Å of the guest, and at most one host atom on a wrong site, so it leaves out clusters of vacancies. This is diffusion through the perfect lattice, while in a real film grain boundaries are often much faster.", "definitions": "The migration barrier is the highest saddle of the lowest path found on which the guest can travel without end, over the defect's lowest form. The pair has to travel as a whole, so the vacancy must also get round the guest, or leave it and come back. A binding energy is positive where the two attract. The activation energies are the highest saddle over the lone guest on its site, with and without the cost of making the vacancy, and hold at low temperature while few guests are paired. But where a vacancy costs less than the binding energy, most guests on these sites are paired in equilibrium, so the one with equilibrium vacancies counts from the pair, and equals the migration barrier. Clusters aren't allowed for. A guest that prefers another sort of site has to pay that difference too. A removed host atom goes to a reservoir at either of two limits. Each is where the host meets that pure element (hexagonal close-packed Ru; hexagonal close-packed Ti) or, if that comes first, where the other element's vacancies cost nothing. Each method has its own limits, which are named as in r²SCAN. These are outer bounds, which ignore antisites, the host's other compounds and any that the guest would form. A relaxation volume is by how much the defect would swell a free crystal, and directions are on the conventional cell's three axes.", "known_errors": "Against measurements, the main method's activation energies with equilibrium vacancies, taken at a pure element's chemical potential or midway between the two and not at these records' narrower limits, were 51% off on average (2.25 eV, and at worst 101% too high, for Mo in MoSi₂) for 10 cases in TiC, ZrC, NbC, NiAl, MoSi₂, TiSi₂, CoSi₂ and TiN, and 9 were too high. That misses our mark for the values. The other functionals erred alike. The cell's size and the search's limits explain a part. The rest, which wasn't tested, is probably that real samples are off stoichiometry, and diffuse by clusters of defects or along boundaries. So diffusion in a real film may be many decades faster. The barrier wasn't checked apart from the other terms. In tests, a final mesh 1.6 times as dense moved 9 barriers by 0.01 eV on average (0.4% of their size, and 0.03 eV at most), and 21 vacancies' formation energies by 0.03 eV on average (1.4% of their size, and 0.13 eV at most). Cells of twice the size moved 14 barriers by 0.09 eV on average (3.0% of their size, and 0.39 eV at most), and 12 vacancies' formation energies by 0.07 eV on average (2.3% of their size, and 0.29 eV at most). VASP in our DFT code's place moved 7 barriers by 0.01 eV on average (0.3% of their size, and 0.02 eV at most), and 4 vacancies' formation energies by 0.01 eV on average (0.3% of their size, and 0.02 eV at most). The search can miss a lower path or form. Of 53 routes that a test searched again, twice as hard and with other potentials, 4 ended with a saddle or a resting form over 0.1 eV lower, and 2 with one that much higher, by up to 23% of the barrier. Binding energies are less sure in proportion. The denser mesh moved 7 of them by 0.03 eV on average (9% of their size, and 0.06 eV at most), and the larger cells moved 10 by 0.04 eV (10%, and 0.14 eV at most).", "doubts": ["Some of these results are doubtful; see the notes after them."], "host": {"name": "RuTi", "structure": "CsCl type", "space_group": "Pm-3m (221)", "r²SCAN lattice constants, Å": [3.066, 3.066, 3.066], "r²SCAN bulk modulus, GPa": 229, "supercell": "108 sites, at least 13.01 Å from their images", "formation energy, eV per atom": {"r²SCAN": -0.85, "PBEsol": -0.75, "RPBE": -0.74, "optB86b-vdW": -0.76}, "r²SCAN mean Bader charges, e": {"Ru": -1.45, "Ti": 1.45}, "r²SCAN chemical potentials, in eV from the pure elements'": {"Ru-rich": {"Ru": 0.0, "Ti": -1.7}, "Ti-rich": {"Ru": -1.7, "Ti": 0.0}}}, "values": {"migration barrier, eV": {"r²SCAN": 4.06, "PBEsol": 3.96, "RPBE": 3.72, "optB86b-vdW": 3.87}, "vacancy's formation energy, eV": {"against pure Ru": {"r²SCAN": 2.89, "PBEsol": 2.72, "RPBE": 2.51, "optB86b-vdW": 2.67}, "Ru-rich": {"r²SCAN": 2.89, "PBEsol": 2.72, "RPBE": 2.51, "optB86b-vdW": 2.67}, "Ti-rich": {"r²SCAN": 1.19, "PBEsol": 1.21, "RPBE": 1.03, "optB86b-vdW": 1.14}}, "activation energy with equilibrium vacancies, eV": {"Ru-rich": {"r²SCAN": 6.91, "PBEsol": 6.64, "RPBE": 6.2, "optB86b-vdW": 6.5}, "Ti-rich": {"r²SCAN": 5.21, "PBEsol": 5.13, "RPBE": 4.72, "optB86b-vdW": 4.97}}, "binding energy of the lowest pair, eV": {"r²SCAN": 0.04, "PBEsol": 0.04, "RPBE": 0.03, "optB86b-vdW": 0.03}, "activation energy at a fixed concentration of vacancies, eV": {"r²SCAN": 4.02, "PBEsol": 3.92, "RPBE": 3.69, "optB86b-vdW": 3.83}, "r²SCAN binding energy of a pair 5.31 Å apart, eV": 0.04, "the path's highest hop that moves the guest": {"in which": "the guest moves 3.14 Å", "its top over the lowest pair, eV": {"r²SCAN": 3.39, "PBEsol": 3.28, "RPBE": 3.05, "optB86b-vdW": 3.15}}, "directions": "That barrier is for travel in all three dimensions.", "agreement": "r²SCAN, PBEsol, RPBE and optB86b-vdW put the migration barrier from 3.72 to 4.06 eV, a spread of 8% of r²SCAN's value."}, "rates": {"about": "Each is log₁₀ of a rate in s⁻¹, as ν exp(−E/kT) with that functional's energy. ν is 4.5 THz, the frequency in a sine-shaped well of the limiting hop's r²SCAN height, length and mass. That leaves out the entropy and the number of equivalent hops, which can add two or more decades, and an error of 0.1 eV is 0.75 decades at 400 °C.", "one pair's passages over the highest saddle": {"100 °C": {"r²SCAN": -42.1, "PBEsol": -40.9, "RPBE": -37.6, "optB86b-vdW": -39.6}, "400 °C": {"r²SCAN": -17.7, "PBEsol": -17.0, "RPBE": -15.2, "optB86b-vdW": -16.3}, "800 °C": {"r²SCAN": -6.4, "PBEsol": -6.0, "RPBE": -4.8, "optB86b-vdW": -5.5}}}, "the lowest form, in r²SCAN": {"form": "The guest is on a site of Ru, 0.05 Å from its centre. Empty site: Ru (5.3 Å from the guest).", "guest's nearest atoms' distances, Å": {"Ti": [2.64, 2.64, 2.64, 2.67, 2.67, 2.68, 2.68, 2.7], "Ru": [3.03, 3.03, 3.03, 3.08, 3.09, 3.09]}, "guest's Bader charge, e": -0.79, "guest's Bader volume, Å³": 15.1, "guest's moment, μB": 0.0, "relaxation volume, Å³": -3.9, "atoms around the guest (x y z from it, Å)": "Ti -1.51 1.50 -1.55; Ti 1.56 1.50 1.51; Ti -1.50 -1.56 1.51; Ti 1.56 1.50 -1.56; Ti -1.51 -1.57 -1.56; Ti 1.56 -1.57 1.51; Ti -1.55 1.55 1.55; Ti 1.56 -1.56 -1.56; Ru 0.03 3.03 -0.02; Ru 0.03 -0.03 3.03; Ru -3.03 -0.03 -0.02; Ru 0.03 -0.03 -3.08; Ru 3.09 -0.03 -0.03; Ru 0.03 -3.09 -0.03"}, "the highest saddle, in r²SCAN": {"on a hop in which": "an atom of Ru moves 3.08 Å", "that atom's nearest atoms' distances, Å": {"Ti": [2.32, 2.32, 2.34, 2.34]}, "guest's nearest atoms' distances, Å": {"Ti": [2.6, 2.6, 2.63, 2.63, 2.71, 2.71, 2.72, 2.72], "Ru": [2.94, 3.03, 3.05, 3.08, 3.08]}, "guest's Bader charge, e": -0.91, "guest's Bader volume, Å³": 16.0, "guest's moment, μB": 0.0, "relaxation volume, Å³": 1.1, "atoms around the guest (x y z from it, Å)": "Ti 1.54 -1.54 -1.42; Ti 1.54 1.54 -1.42; Ti -1.55 -1.54 -1.46; Ti -1.55 1.54 -1.46; Ti 1.48 -1.50 1.70; Ti 1.48 1.51 1.70; Ti -1.53 1.64 1.52; Ti -1.53 -1.64 1.53; Ru 0.00 0.00 -2.94; Ru 3.03 0.00 0.13; Ru -3.05 0.00 0.10; Ru 0.00 -3.08 0.10; Ru 0.00 3.08 0.10"}, "path": {"about": "Energies here are r²SCAN's with the quicker settings, over form A, which is the lowest with the final ones. These hops can be repeated without end, and each round advances the guest by 1.77 Å along [1 -1 -1] on average.", "forms": {"A": {"energy, eV": 0.0, "form": "The guest is on a site of Ru, 0.05 Å from its centre. Empty site: Ru (5.3 Å from the guest)."}, "B": {"energy, eV": 0.02, "form": "The guest is on a site of Ru, 0.01 Å from its centre. Empty site: Ru (4.3 Å from the guest)."}, "C": {"energy, eV": 0.05, "form": "The guest is on a site of Ru, 0.04 Å from its centre. Empty site: Ru (3.1 Å from the guest)."}}, "hops": [{"from": "B", "to": "C", "in which": "an atom of Ru moves 3.08 Å", "top, eV": 4.06}, {"from": "C", "to": "C", "in which": "the guest moves 3.14 Å", "top, eV": 3.39}, {"from": "C", "to": "B", "in which": "an atom of Ru moves 3.08 Å", "top, eV": 4.06}]}, "notes_on_the_results": {"doubts": ["A host atom's hop limits the path, and atoms can take wrong sites well under its top. Cycles with two host atoms on wrong sites weren't tried, so the barrier is an upper bound."]}, "run_times": ["r²SCAN relaxation of the perfect supercell, in our DFT code (108 atoms): 68 s on 16 vCPUs (AMD EPYC).", "r²SCAN single points at the full cutoff, on the fine mesh with a search for lower electronic states, and on the coarse mesh, in our DFT code, 7 runs (107 to 108 atoms): 961 to 1,712 s each on 16 vCPUs (AMD EPYC, Intel Xeon).", "single points in PBEsol, RPBE, optB86b-vdW, in our DFT code, 4 runs (107 to 108 atoms): 183 to 1,590 s each on 8 vCPUs (AMD EPYC).", "relaxations of a reference crystal or molecule in each functional, in our DFT code, 8 runs (1 to 2 atoms): 6 to 13 s each on 8 vCPUs (AMD EPYC).", "a search for forms and paths with the learned potential PET-OMat-S 1.0, which only proposes structures (107 atoms): 647 s on 8 vCPUs (AMD EPYC).", "a stretch of the search for the lowest path, which is many r²SCAN relaxations and elastic bands, in our DFT code, 2 runs (107 atoms): 431 to 3,160 s each on 16 vCPUs (AMD EPYC, Intel Xeon).", "a search for single sites' forms with the learned potential PET-OMat-S 1.0, which only proposes structures, 2 runs (107 to 108 atoms): 53 to 382 s each on 4 vCPUs (AMD EPYC).", "r²SCAN relaxations of one site, in our DFT code, 2 runs (107 to 108 atoms): 60 to 124 s each on 8 vCPUs (AMD EPYC, Intel Xeon)."]}